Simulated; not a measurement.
{"formula": "Ba3Pd3Cu", "space_group": "C2/m", "property": "orbital make-up of the electronic states", "method": {"name": "r²SCAN, with Löwdin's projections of the states", "program": "our DFT code", "known_error": "In our tests on 61 crystals, our DFT code and VASP agreed within 0.05 eV on a centre and 1 point on a share nine times in ten, but another choice of orbitals often changes a share by 10 to 60% of itself, and typically moves a centre by 0.1 eV, or by 0.3 for an early metal's d and 0.7 for a metal's p."}, "notes": ["Our DFT code projects the states on free atoms' orbitals, made orthogonal by Löwdin's method, and our own script averages over energy, so counts and shares are approximate.", "A shell's centre is the mean energy of the middle 80% of its filled states, over all its element's atoms, and its marks are the means around their 10% and 90% points. Its count includes its share of the bonds, so a formally empty shell has one too.", "Energies are from the Fermi level, and states are counted down to −12 eV, or −17 for Ba 5p. A shell may have gaps between its marks, so its centre is a mean and needn't be a level. Weight in a distant band can pull a mark far out, and the centre too.", "Densities of states are of both spins, and are converged to about 5%, except beside narrow peaks and in dips. Those at the Fermi level are averaged over about 0.1 eV, so beside a steep edge they take in its tail.", "The rest of the states lies in shells that aren't named, such as most elements' outer s, or in no orbital, as between the atoms. Most metals' empty p shells aren't projected on, so their neighbours' counts and shares take in part of that weight.", "The empty d shell of Ba is projected on for the shares, and not for the counts.", "The d shell of Ba is wide enough to take in part of the neighbours' states, so its weight at the Fermi level can be too high.", "These states are calculated without spin–orbit coupling, which would split Ba 5p."], "values": {"filled_shells": {"Ba 5p": {"electrons_per_atom": 6.0, "centre_eV": -13.94, "lower_mark_eV": -14.3, "upper_mark_eV": -13.7}, "Pd 4d": {"electrons_per_atom": 9.7, "centre_eV": -2.59, "lower_mark_eV": -3.5, "upper_mark_eV": -1.6}, "Cu 3d": {"electrons_per_atom": 9.8, "centre_eV": -2.57, "lower_mark_eV": -3.5, "upper_mark_eV": -1.5}}, "states_at_the_fermi_level_per_eV_per_atom": 0.32, "mean_states_per_eV_per_atom_in_ranges_from_the_fermi_level": {"−1.5 to 0 eV": 0.6, "−0.3 to 0 eV": 0.25, "0 to 0.3 eV": 0.41, "0 to 1.5 eV": 0.66}, "shares_at_the_fermi_level_percent": {"Ba 5d": 49, "Pd 4d": 12, "Cu 3d": 3, "the rest": 36}, "states_at_the_fermi_level_per_eV_per_atom_of_its_element": {"Ba 5d": 0.37, "Pd 4d": 0.087, "Cu 3d": 0.072}}, "structure": {"cell": {"a": 11.801, "b": 4.446, "c": 15.925, "beta": 109.67}, "sites": [["Ba", "4i", 0.0231, 0, 0.3907], ["Ba", "4i", 0.1012, 0, 0.9226], ["Ba", "4i", 0.2413, 0, 0.2328], ["Pd", "4i", 0.2969, 0, 0.4617], ["Pd", "4i", 0.3941, 0, 0.922], ["Pd", "4i", 0.4567, 0, 0.7634], ["Cu", "4i", 0.2705, 0, 0.6163]], "relaxed_in": "r²SCAN", "starting_structure": "a calculated one from the Alexandria database"}, "ground_state": {"method": "r²SCAN", "program": "our DFT code", "energy_above_hull_meV_per_atom": 50, "magnetic_order": "none"}, "notes_on_the_results": {"notes": ["Within 1.5 eV of the Fermi level the density of states, per eV and atom and averaged over about 0.1 eV, is highest (1.35) at −1.40 eV. Within 1.5 eV of the Fermi level it is lowest (0.19) at −0.30 eV."]}, "run_times": {"this_property": ["Our DFT code, r²SCAN single point with density of states, 2 runs (14 atoms, 9×9×9 k-mesh, 16×16×16 k-mesh for the density of states): 8.0 to 12 min each on 16 vCPUs (Intel Xeon).", "Of these, the runs added for the analysis of the shells (methods run: r²SCAN) used 2.1 vCPU-hours.", "Of these, the runs added for the analysis of the Fermi level (methods run: r²SCAN) used 3.2 vCPU-hours.", "A calculation may also rest on runs that weren't added for it."]}}